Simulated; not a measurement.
{"material": "amorphous Ge₃₁Se₆₉", "nominal_atomic_percent": {"Ge": 31.0, "Se": 69.0}, "how_its_cells_were_made": "A learned potential (a NEP) cooled 6 melts of about 100 atoms (starting temperature 1200 K) at 0.7 K/ps, under 0.3 GPa, and another, PET-MAD, annealed them. VASP, in r²SCAN+rVV10 without spin, then relaxed each glass's atoms and volume at 0 K. The melts were cooled under a load, which was chosen to bring six trial glasses near their measured densities. So fast a quench leaves more disorder than a real glass has, and the composition may really crystallise or unmix.", "cell": "Number 6 of 6. One cell's values scatter about the glass's.", "atoms_in_the_cell": {"Ge": 31, "Se": 69}, "structure": {"method": "A learned potential's quench, last relaxed in r²SCAN+rVV10 by our DFT code.", "cubic_cell_side_angstrom": 14.623, "positions_angstrom": {"Ge": [[2.11, 0.08, 5.82], [0.73, 6.21, 3.97], [5.06, 5.55, 11.64], [13.5, 0.26, 14.45], [13.74, 8.89, 13.34], [2.6, 13.02, 10.37], [11.91, 8.52, 7.68], [9.08, 6.5, 7.28], [10.11, 10.68, 5.58], [7.72, 12.45, 3.37], [5.33, 11.15, 8.83], [1.94, 0.67, 2.21], [14.09, 2.44, 11.97], [4.65, 13.16, 3.22], [3.31, 4.18, 3.0], [7.8, 0.56, 12.42], [8.73, 6.79, 13.58], [2.75, 3.97, 5.46], [10.21, 1.68, 5.95], [0.58, 4.51, 10.23], [13.67, 9.2, 4.71], [8.76, 12.46, 14.42], [10.0, 4.93, 1.08], [11.41, 8.12, 11.51], [7.21, 9.56, 7.09], [5.76, 12.21, 12.18], [12.45, 12.04, 14.21], [2.98, 5.69, 8.75], [5.43, 4.75, 0.13], [7.67, 3.79, 7.33], [10.9, 3.02, 3.36]], "Se": [[9.29, 7.22, 1.21], [11.92, 10.66, 4.02], [9.56, 4.54, 8.54], [10.75, 10.6, 7.86], [6.85, 4.17, 10.92], [13.55, 2.9, 9.68], [6.63, 14.5, 2.89], [13.43, 10.17, 0.67], [3.95, 5.72, 6.57], [5.68, 1.42, 13.14], [6.26, 6.78, 13.53], [9.12, 12.82, 5.3], [4.25, 13.21, 8.71], [1.15, 0.17, 9.72], [10.42, 11.55, 13.0], [11.84, 6.95, 9.49], [2.17, 7.95, 4.84], [1.46, 5.22, 1.93], [0.15, 4.67, 12.54], [3.69, 13.37, 12.49], [9.04, 8.34, 11.86], [3.86, 2.05, 2.12], [12.18, 1.77, 13.17], [11.01, 7.1, 6.04], [3.56, 4.66, 13.31], [7.83, 1.9, 5.87], [8.72, 0.99, 8.95], [4.82, 9.43, 7.24], [14.11, 9.04, 7.03], [2.16, 10.39, 12.71], [2.99, 13.28, 1.49], [14.15, 13.18, 12.96], [2.78, 3.61, 9.83], [7.43, 5.64, 5.84], [11.32, 3.74, 5.58], [13.23, 7.13, 3.57], [1.4, 1.14, 12.18], [10.75, 0.68, 3.84], [0.44, 1.78, 0.76], [9.23, 1.94, 11.04], [6.54, 11.58, 14.31], [7.49, 13.32, 11.01], [3.53, 1.97, 6.4], [5.97, 3.19, 8.98], [7.43, 11.75, 7.96], [8.1, 8.08, 8.72], [3.74, 13.03, 5.37], [0.58, 0.57, 4.11], [9.35, 11.55, 1.89], [1.15, 9.81, 3.79], [12.31, 7.0, 13.37], [4.32, 7.16, 10.09], [6.72, 2.75, 0.18], [9.69, 4.65, 13.33], [1.35, 8.22, 12.92], [0.73, 6.45, 8.91], [1.67, 10.82, 10.39], [10.8, 0.44, 7.91], [12.17, 4.17, 1.7], [0.44, 4.42, 5.52], [8.29, 9.21, 4.99], [12.19, 13.64, 1.34], [0.65, 13.83, 7.38], [12.85, 10.01, 11.4], [5.25, 5.47, 2.39], [8.72, 3.71, 2.63], [8.99, 0.2, 14.45], [5.79, 11.07, 3.43], [5.49, 10.18, 10.99]]}}, "density": {"method": "The volume that VASP's r²SCAN+rVV10 gave after the learned potential's quench.", "known_error": "It was about 4% under the measured density in 32 chalcogenide glasses and films.", "g_per_cm3": 4.09}, "thermal_conductivity": {"method": "Calculated by the harmonic theory of Allen and Feldman, in r²SCAN+rVV10 without spin, by our plane-wave PAW DFT code. That relaxed the cell's atoms again at its volume, to 0.003 eV/Å, and found its force constants by perturbation theory, at 300 eV and Γ. They were interpolated to 4×4×4 wavevectors, with the long-ranged forces of the Born charges. A mode's diffusivity sums its couplings to the others by the heat flux, and we gave that sum's delta function a Gaussian's standard deviation of 0.41 meV, which is four spacings of the lower half of the modes. The modes have Bose–Einstein statistics, and the structure is frozen at every temperature. Anharmonicity, the long free paths of sound waves, any electrons' heat and a film's interfaces are left out.", "known_error": "It usually reads low, and it failed its check on changes. For about 35 chalcogenide glasses and films at room temperature, it gave a median of about 0.75 of the measured value, and 0.6 to 1.15 for eight in ten. Most bulk selenides read about 0.7, as did Ge₂Sb₂Te₅, the best-measured film, while one laboratory's films and two Te-rich glasses mostly read high. It followed the changes among bulk Ge–Ga–Se glasses, but among like tellurides it did worse than assuming none. Other temperatures are unchecked, and many such glasses soften or crystallise below 600 K.", "at_300_k_w_per_m_k": 0.151, "along_x_y_and_z_at_300_k_w_per_m_k": [0.138, 0.13, 0.185], "by_temperature_w_per_m_k": {"100 K": 0.131, "150 K": 0.142, "200 K": 0.147, "250 K": 0.15, "300 K": 0.151, "400 K": 0.153, "500 K": 0.154, "600 K": 0.154}}, "dielectric_response": {"method": "Perturbation theory in r²SCAN+rVV10 by our DFT code, on one shifted k-point, with the ions' part from the harmonic modes at Γ. One soft mode can dominate that part in a cell.", "known_error": "These weren't checked against measurements, and defect levels in a quenched cell's gap can inflate them. In 99 chalcogenide cells the electronic constant was a median 6% above that of a method in VASP, and the static one 9%. In this cell, the program warned that the k-points may be too few for this response.", "electronic_dielectric_constant": 6.04, "static_dielectric_constant": 9.02, "mean_born_charges_e": {"Ge": 2.34, "Se": -1.05}}, "run_times": ["r²SCAN+rVV10 relaxation, perturbation theory with a field and Allen–Feldman sums in our DFT code (100 atoms): 1,166 s on 16 vCPUs (AMD EPYC)."]}